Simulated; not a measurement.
{"formula": "KCuHF6", "space_group": "P1", "property": "electric field gradients and quadrupole couplings", "method": {"name": "r²SCAN", "program": "dft", "known_error": "In our tests on 74 crystals, none a known magnet or with a U, 83 quadrupole couplings lay typically 10% from the measured ones, but small ones can be far off, and in four salts with nearly degenerate d orbitals Fe's Mössbauer splittings were mostly 1.6 to 3 times too large."}, "notes": ["The gradients are for atoms at rest. Vzz is the tensor's principal value of largest size. A coupling is the size of eQVzz/h, for the isotope's tabulated quadrupole moment Q (Stone, IAEA, INDC(NDS)-0833, 2021). A site's number counts its element's sites in the structure's order.", "The gradients are those of the magnetic state, whose order, uneven filling of the orbitals or slight distortion can give a site a gradient or an asymmetry that the structure's symmetry forbids. Where it makes a site's atoms differ, the largest is given. An NQR line leaves out the hyperfine field of that order, which would split it.", "Our tests had no ²H.", "The remaining notes are on the crystal's structure and ground state.", "r²SCAN can choose the wrong magnetic order, or give one to a crystal that really has none."], "caution": "Some of these results are doubtful; see the notes after them.", "values": {"sites": {"K": {"Vzz_1e21_V_per_m2": 1.39, "asymmetry": 0.93, "isotope": "39K", "quadrupole_coupling_size_MHz": 2.02, "highest_NQR_line_MHz": 1.15}, "Cu": {"Vzz_1e21_V_per_m2": -3.72, "asymmetry": 0.09, "Vzz_axis": "towards a neighbouring F", "isotope": "63Cu", "quadrupole_coupling_size_MHz": 19.8, "highest_NQR_line_MHz": 9.91}, "H": {"Vzz_1e21_V_per_m2": 1.07, "asymmetry": 0.22, "isotope": "2H", "quadrupole_coupling_size_MHz": 0.074, "highest_NQR_line_MHz": 0.06}, "F1": {"Vzz_1e21_V_per_m2": 26.3, "asymmetry": 0.05}, "F2": {"Vzz_1e21_V_per_m2": 26.7, "asymmetry": 0.09}, "F3": {"Vzz_1e21_V_per_m2": 12.8, "asymmetry": 0.99}, "F4": {"Vzz_1e21_V_per_m2": -12.9, "asymmetry": 0.8}, "F5": {"Vzz_1e21_V_per_m2": 26.7, "asymmetry": 0.1}, "F6": {"Vzz_1e21_V_per_m2": 26.3, "asymmetry": 0.05}}}, "structure": {"cell": {"a": 4.909, "b": 4.999, "c": 4.94, "alpha": 91.14, "beta": 98.61, "gamma": 106.46}, "sites": [["K", "1a", 0, 0, 0], ["Cu", "1a", 0.4981, 0.5072, 0.5047], ["H", "1a", 0.5047, 1.0122, 0.4892], ["F", "1a", 0.1683, 0.2911, 0.5759], ["F", "1a", 0.3176, 0.5685, 0.1858], ["F", "1a", 0.4525, 0.8425, 0.6655], ["F", "1a", 0.5477, 0.1608, 0.3368], ["F", "1a", 0.6794, 0.4391, 0.8204], ["F", "1a", 0.8293, 0.7169, 0.4301]], "relaxed_in": "r²SCAN", "starting_structure": "a calculated one from the Alexandria database"}, "ground_state": {"method": "r²SCAN", "program": "dft", "energy_above_hull_meV_per_atom": 41, "magnetic_order": "ferromagnetic", "kind_of_order_is_decided_in_this_method": false}, "notes_on_the_results": {"notes": ["By Löwdin's projections, Cu's d orbitals hold 8.70 electrons, and dxy + dx²−y² − (dxz + dyz)/2 − dz² is −0.24, with z along the axis of Vzz. These counts move charge from anions to cations, so they compare only between sites with like neighbours, and to about 0.03 electron. A positive imbalance makes Vzz more positive, but uneven p orbitals, which aren't counted, often outweigh it.", "Where the asymmetry is near 1, Vzz's sign and axis say little.", "The remaining notes are on the crystal's structure and ground state.", "The magnetic order is undecided, since the lowest states are too close to rank with confidence.", "Without a U, the gap in r²SCAN of a compound with moments on an open d shell can be several times too narrow."]}, "run_times": {"this_property": ["r²SCAN single point with electric field gradients (9 atoms, 392 k-points, spin-polarised): 70 s on 16 vCPUs (Intel Xeon).", "r²SCAN single point (9 atoms, 392 k-points, spin-polarised): 67 s on 16 vCPUs (Intel Xeon).", "Together these used 37 vCPU-minutes."]}}